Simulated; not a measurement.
{"formula": "LaTe2S", "space_group": "Cmcm", "property": "Bader charges", "method": {"name": "r²SCAN+rVV10, with Bader's analysis of the density", "program": "our DFT code", "known_error": "In our tests on over 100 crystals, our DFT code's and VASP's mean charges of an element differed by 0.01 e in the median, and by about 0.3 e at most, in perchlorates, where our DFT code's match a calculation with all the electrons."}, "notes": ["A Bader charge is not an oxidation state: in a salt it's usually smaller, and in an alloy it also counts how the atoms share the space.", "Our own script averages the atoms' charges, and gives any maximum of the density on a bond between two like atoms of a non-metal or metalloid to those atoms.", "Electrons between the atoms, as in an electride, count as an atom's unless the density has a maximum there.", "The values leave out spin–orbit coupling."], "values": {"mean_charges_e": {"La": 1.83, "Te": -0.25, "S": -1.32}, "mean_basin_volumes_Å3": {"La": 21.5, "Te": 32.1, "S": 29.0}}, "structure": {"cell": {"a": 4.27, "b": 25.263, "c": 4.255}, "sites": [["La", "4c", 0, 0.1817, 0.25], ["Te", "4c", 0, 0.5746, 0.25], ["Te", "4c", 0, 0.9255, 0.25], ["S", "4c", 0, 0.2955, 0.25]], "relaxed_in": "r²SCAN+rVV10", "starting_structure": "a calculated one from the Open Quantum Materials Database"}, "ground_state": {"method": "r²SCAN+rVV10", "program": "our DFT code", "energy_above_hull_meV_per_atom": 0, "magnetic_order": "none"}, "run_times": {"this_property": ["Our DFT code, r²SCAN+rVV10 single point with Bader charges (8 atoms, 384 k-points): 47 s on 4 vCPUs (AMD EPYC)."]}}